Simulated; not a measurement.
{"formula": "SrTe2", "space_group": "I4/mcm", "property": "spin–orbit splittings at the band edges", "method": {"name": "r²SCAN with spin–orbit coupling", "program": "dft", "known_error": "In our tests on 11 semiconductors with no atom heavier than tellurium, r²SCAN's split-off energies were typically 5% under the measured ones (in Carrier and Wei, arXiv:cond-mat/0403409), while its gaps are usually too narrow, and its spin splittings have had only one test against measurement (Sakano et al., arXiv:1205.3005)."}, "notes": ["The bands, and so the gap, were made self-consistent with spin–orbit coupling, with no atom moved.", "The crystal has an inversion, which with time reversal keeps every level twofold, so no band's spins are split.", "Coordinates of k are in the reciprocal axes of the conventional cell.", "The remaining notes are on the crystal's structure and ground state.", "Without spin–orbit coupling, a narrow gap in r²SCAN+rVV10 of a compound of Sb, Te, Hg or Tl can be too wide as well as too narrow."], "structure": {"cell": {"a": 7.025, "c": 8.377}, "sites": [["Sr", "4a", 0, 0, 0.25], ["Te", "8h", 0.1403, 0.6403, 0]], "relaxed_in": "r²SCAN+rVV10", "starting_structure": "a calculated one, made by putting other elements into a structure from the Materials Project or the Crystallography Open Database and relaxing it with the learned potential PET-OMat"}, "values": {"r²SCAN_gap_without_the_coupling_eV": 0.55, "r²SCAN_gap_with_the_coupling_eV": 0.49, "valence_top_at": "zone-boundary point k = (0, 0, 1)", "conduction_bottom_at": "near k = (0.27, 0.27, 0)", "valence_spin_splitting_meV": 0, "valence_spin_splitting_coefficient_α_eV_Å": 0, "conduction_spin_splitting_meV": 0, "conduction_spin_splitting_coefficient_α_eV_Å": 0}, "ground_state": {"method": "r²SCAN+rVV10", "program": "dft", "energy_above_hull_meV_per_atom": 13, "magnetic_order": "none"}, "notes_on_the_results": {"notes": ["Without the coupling, neither edge is a threefold level that lies clear of the other bands, so no split-off energy is given."]}, "run_times": {"this_property": ["r²SCAN single point, 2 runs (6 atoms): 5 s (75 k-points) and 11 s (192 k-points) on 4 vCPUs (AMD EPYC).", "r²SCAN single point with band energies, 3 runs (6 atoms, 5×5×5 k-mesh): from 7 s (bands at 30 k-points) to 18 s (bands at 67 k-points) on 4 vCPUs (AMD EPYC), summing to 34 s.", "r²SCAN+SOC single point with band energies (6 atoms, 72 k-points, with a search for the band edges over many further k-points): 10 s on 16 vCPUs (AMD EPYC).", "Together these used 6.0 vCPU-minutes."]}}